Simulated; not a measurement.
{"material": "ZrO2 with Ce on 6.25% of the cation sites, as a (001) film at +2% biaxial strain", "wanted": "its permittivity, stiffness and piezoelectric constants", "series": ["Fluorite oxides with 2 Ce on cation sites, in a cell of 32 formula units, as a (001) film at +2% strain: the host changes", "ZrO2 with 2 X on cation sites, in a cell of 32 formula units, as a (001) film at +2% strain: the element X changes", "ZrO2 with 2 Ce on cation sites, in a cell of 32 formula units, as a (001) film: the strain changes", "ZrO2 with n Ce on cation sites, in a cell of 32 formula units, as a (001) film at +2% strain: the number n changes"], "method": "Plane-wave PAW DFT in our DFT code, at 0 K, in a neutral periodic cell of 32 formula units, Zr30Ce2O64, with a smooth cutoff centred at 570 eV (510 in HSE06). Structures were searched with the learned potential PET-MAD, and relaxed on the forces of r²SCAN+rVV10. The cations are in one fixed quasi-random arrangement. The search for the tetragonal phase leans against forms in which Hf and Zr lose their eighth bond, so such a form can lie lower. The film is a bulk cell with no surfaces, whose plane is held at this strain from the same composition's stress-free polar phase (positive is tensile). It can stretch and shear out of that plane. The other phases are clamped to that plane, each in the lowest of the orientations that fit it best. One that wasn't found may last in an orientation that fits less well. Values in r²SCAN, PBEsol and LDA are each relaxed again in that functional, on its own lattice. Gaps are between the last filled and the first empty level on four k-points that include Γ, after a search for lower electronic states, and HSE06's are on the r²SCAN+rVV10 structures. Optical permittivities and Born charges are by perturbation theory, on k-points that our DFT code refines. The ions' harmonic response, the stiffness and the Berry phases are by finite differences on the k-point (¼, ¼, ¼).", "definitions": "Permittivities are relative and at fixed strain, stiffnesses are at fixed field, and piezoelectric constants are the proper ones. All are those of one domain, with no part from moving walls, hopping defects or a change of phase. Axes 1, 2 and 3 are x, y and z, which lie along or near each cell's a, b and c. In the polar phase a is the long axis, and c points along the polarisation as counted from the fluorite structure. The tetragonal phase has a cell like the fluorite's, and its fourfold axis is that of its largest shift, which is usually a. d33f is along the normal of the film, with the plane across it clamped. A mean is a third of the trace. Stiffnesses are the slopes of the stress in the strained state, and C13 is that of σ3. The effective polar frequency is that at which one vibration with all the Born charges' strength would give the ions' part of the permittivity. The shifts are means along axis 3, for a field or a strain along it, and linearity is tested only there. Coordinations are Hoppe's effective ones.", "known_errors": ["Mean errors of r²SCAN+rVV10 against measurements at room temperature, with marks that were set beforehand: monoclinic and polar fluorites' static permittivity, 17% on 4 values (mark 25%); bulk yttria-stabilised zirconia's static permittivity, 21% on 4 values (mark 20%) and 44% on 1 change with doping, which misses; doped tetragonal and cubic films' static permittivity, 41% on 6 values (mark 25%), which misses; yttria-stabilised zirconia's optical permittivity, 9% on 1 value (mark 10%).", "For HfO2 and its alloys alone, the sizes were off by these amounts: static permittivity −31 to +145% (8 values).", "For ZrO2 and its alloys alone, the sizes were off by these amounts: static permittivity −11 to +27% (6 values); optical permittivity +9% (1 value).", "Laboratories differ by up to about half on these permittivities. Stiffnesses, piezoelectric constants, strained films and uncompensated vacancies weren't checked against measurements.", "Against denser k-meshes, in one or two doped cells, the semilocal permittivities, stiffnesses and e33 moved by 0.2% at most, and the shears' e by under 2%, but the one k-point splits tetragonal HfO2's two equal principal values by up to 6%.", "In 16 polar cells VASP, along our DFT code's patterns of shifts, differed on average by 2.9% in the ions' part of ε33, 3.7% in e33 and 0.6% in C33.", "In 3 doped hafnias, the standard deviation between two or three quasi-random arrangements was 0 to 2% in the monoclinic phase's mean static permittivity, 1 to 5% in the polar one's, 18 to 39% in the tetragonal one's and 7 to 43% in e33.", "In 5 doped zirconias, the standard deviation between two or three quasi-random arrangements was 0 to 1% in the monoclinic phase's mean static permittivity, 1 to 10% in the polar one's, 2 to 7% in the tetragonal one's and 3 to 32% in e33."], "doubts": ["Some of these results are doubtful; see the notes after them."], "phases": {"polar orthorhombic (Pca2₁)": {"mean_static_permittivity": {"r²SCAN+rVV10": 28.9, "r²SCAN": 30.1, "PBEsol": 30.5, "LDA": 28.1}, "static_permittivity_normal_to_the_film": {"r²SCAN+rVV10": 30.7, "r²SCAN": 32.0, "PBEsol": 31.6, "LDA": 29.1}, "static_permittivity_11_22_33": {"r²SCAN+rVV10": [23.4, 32.5, 30.7], "r²SCAN": [23.6, 34.7, 32.0], "PBEsol": [25.0, 34.9, 31.6], "LDA": [23.8, 31.4, 29.1]}, "mean_optical_permittivity": {"r²SCAN+rVV10": 5.18, "r²SCAN": 5.15, "PBEsol": 5.68, "LDA": 5.67}, "e33_C_per_m2": {"r²SCAN+rVV10": -2.37, "r²SCAN": -2.23, "PBEsol": -2.26, "LDA": -2.43}, "e31_C_per_m2": {"r²SCAN+rVV10": -2.97, "r²SCAN": -3.42, "PBEsol": -2.81, "LDA": -2.15}, "e32_C_per_m2": {"r²SCAN+rVV10": -2.23, "r²SCAN": -2.29, "PBEsol": -2.13, "LDA": -1.94}, "e15_C_per_m2": {"r²SCAN+rVV10": -0.51, "r²SCAN": -0.59, "PBEsol": -0.51, "LDA": -0.38}, "e24_C_per_m2": {"r²SCAN+rVV10": 0.57, "r²SCAN": 0.53, "PBEsol": 0.61, "LDA": 0.63}, "d33f_pm_per_V": {"r²SCAN+rVV10": -7.11, "r²SCAN": -6.59, "PBEsol": -6.98, "LDA": -7.38}, "C11_C22_C33_GPa": {"r²SCAN+rVV10": [244, 354, 336], "r²SCAN": [201, 348, 340], "PBEsol": [242, 343, 326], "LDA": [302, 365, 332]}, "C23_C13_C12_GPa": {"r²SCAN+rVV10": [109, 71, 75], "r²SCAN": [108, 58, 57], "PBEsol": [109, 75, 79], "LDA": [117, 97, 107]}, "C44_C55_C66_GPa": {"r²SCAN+rVV10": [80, 65, 95], "r²SCAN": [77, 54, 87], "PBEsol": [75, 61, 91], "LDA": [81, 75, 104]}, "gap_eV": {"r²SCAN+rVV10": 2.27, "r²SCAN": 2.25, "PBEsol": 2.0, "LDA": 2.06, "HSE06": 3.85}, "lattice_constants_A": {"r²SCAN+rVV10": [5.394, 5.189, 5.05], "r²SCAN": [5.411, 5.2, 5.069], "PBEsol": [5.379, 5.179, 5.036], "LDA": [5.334, 5.144, 4.99]}, "what_explains_them_in_r²SCAN+rVV10": {"angles_deg": [89.7, 90.0, 90.0], "volume_per_cation_site_A3": 35.34, "density_g_per_cm3": 5.933, "by_element": {"Ce": {"coordination": 6.7, "bond_A": 2.283, "bader_charge_e": 2.42, "mean_born_charge_e": 5.52, "shift_against_O_pm_per_MV_per_cm": 1.31, "shift_against_O_pm_per_percent_of_strain": -2.16}, "Zr": {"coordination": 6.6, "bond_A": 2.158, "bader_charge_e": 2.69, "mean_born_charge_e": 5.4, "shift_against_O_pm_per_MV_per_cm": 1.07, "shift_against_O_pm_per_percent_of_strain": -1.57}, "O": {"coordination": 3.3, "bond_A": 2.164, "bader_charge_e": -1.34, "mean_born_charge_e": -2.7}}, "mean_stress_in_the_plane_GPa": 7.7, "anions'_mean_polar_shift_A": 0.254, "effective_polar_frequency_per_cm": 277, "ions'_part_of_the_permittivity_33": {"linear": 25.5, "between fields of ±1 MV/cm": 25.6}, "with_the_ions_clamped": {"e33_C_per_m2": 0.61, "C33_GPa": 399}, "ions'_part_of_e33_C_per_m2": {"linear": -2.99, "between strains of ±0.5%": -2.98}}}, "tetragonal (P4₂/nmc)": {"orientation": "It has its fourfold axis in the film's plane.", "mean_static_permittivity": {"r²SCAN+rVV10": 19.9, "r²SCAN": 20.1, "PBEsol": 20.3, "LDA": 19.3}, "static_permittivity_normal_to_the_film": {"r²SCAN+rVV10": 21.6, "r²SCAN": 21.9, "PBEsol": 22.0, "LDA": 20.8}, "static_permittivity's_principal_values": {"r²SCAN+rVV10": [15.7, 21.6, 22.3], "r²SCAN": [15.8, 21.8, 22.7], "PBEsol": [16.4, 21.7, 22.6], "LDA": [16.0, 20.7, 21.3]}, "mean_optical_permittivity": {"r²SCAN+rVV10": 4.95, "r²SCAN": 4.92, "PBEsol": 5.38, "LDA": 5.37}, "gap_eV": {"r²SCAN+rVV10": 2.58, "r²SCAN": 2.57, "PBEsol": 2.31, "LDA": 2.33, "HSE06": 4.16}, "lattice_constants_A": {"r²SCAN+rVV10": [5.394, 5.189, 5.153], "r²SCAN": [5.411, 5.2, 5.171], "PBEsol": [5.379, 5.179, 5.152], "LDA": [5.334, 5.144, 5.107]}, "share_of_Hf_and_Zr_with_eight_bonds_of_those_that_vacancies_allow": {"r²SCAN+rVV10": 0.0, "r²SCAN": 0.0, "PBEsol": 0.0, "LDA": 0.0}, "what_explains_them_in_r²SCAN+rVV10": {"angles_deg": [90.0, 81.7, 90.0], "volume_per_cation_site_A3": 35.69, "density_g_per_cm3": 5.876, "by_element": {"Ce": {"coordination": 6.6, "bond_A": 2.258, "bader_charge_e": 2.41, "mean_born_charge_e": 5.48, "shift_against_O_pm_per_MV_per_cm": 0.72}, "Zr": {"coordination": 6.4, "bond_A": 2.137, "bader_charge_e": 2.68, "mean_born_charge_e": 5.25, "shift_against_O_pm_per_MV_per_cm": 0.64}, "O": {"coordination": 3.3, "bond_A": 2.146, "bader_charge_e": -1.33, "mean_born_charge_e": -2.63}}, "mean_stress_in_the_plane_GPa": 1.0, "anions'_mean_tetragonal_shift_along_a_b_c_A": [0.39, 0.01, 0.01], "effective_polar_frequency_per_cm": 340, "ions'_part_of_the_permittivity_33": {"linear": 16.6, "between fields of ±1 MV/cm": 16.6}}}, "monoclinic (P2₁/c)": {"orientation": "It has its long axis (when stress-free) in the film's plane and its twofold axis in the film's plane.", "mean_static_permittivity": {"r²SCAN+rVV10": 20.4, "r²SCAN": 20.9, "PBEsol": 21.3, "LDA": 20.1}, "static_permittivity_normal_to_the_film": {"r²SCAN+rVV10": 23.0, "r²SCAN": 23.5, "PBEsol": 24.0, "LDA": 22.7}, "static_permittivity's_principal_values": {"r²SCAN+rVV10": [17.4, 20.8, 23.0], "r²SCAN": [17.8, 21.4, 23.5], "PBEsol": [18.2, 21.6, 24.0], "LDA": [17.1, 20.4, 22.7]}, "mean_optical_permittivity": {"r²SCAN+rVV10": 4.96, "r²SCAN": 4.95, "PBEsol": 5.41, "LDA": 5.4}, "gap_eV": {"r²SCAN+rVV10": 2.48, "r²SCAN": 2.45, "PBEsol": 2.2, "LDA": 2.25, "HSE06": 4.09}, "lattice_constants_A": {"r²SCAN+rVV10": [5.394, 5.189, 5.181], "r²SCAN": [5.411, 5.2, 5.193], "PBEsol": [5.379, 5.179, 5.173], "LDA": [5.334, 5.144, 5.136]}, "what_explains_them_in_r²SCAN+rVV10": {"angles_deg": [90.0, 99.4, 90.0], "volume_per_cation_site_A3": 35.78, "density_g_per_cm3": 5.861, "by_element": {"Ce": {"coordination": 6.7, "bond_A": 2.25, "bader_charge_e": 2.41, "mean_born_charge_e": 5.49, "shift_against_O_pm_per_MV_per_cm": 0.71}, "Zr": {"coordination": 6.7, "bond_A": 2.143, "bader_charge_e": 2.68, "mean_born_charge_e": 5.33, "shift_against_O_pm_per_MV_per_cm": 0.68}, "O": {"coordination": 3.4, "bond_A": 2.15, "bader_charge_e": -1.33, "mean_born_charge_e": -2.67}}, "mean_stress_in_the_plane_GPa": 0.1, "effective_polar_frequency_per_cm": 341, "ions'_part_of_the_permittivity_33": {"linear": 17.9, "between fields of ±1 MV/cm": 17.9}}}}, "changes": {"from": "ZrO2 with Ce on 6.25% of the cation sites, as a (001) film at 0% biaxial strain", "the polar phase's static permittivity normal to the film": {"r²SCAN+rVV10": 1.9, "r²SCAN": 2.3, "PBEsol": 1.9, "LDA": 1.3, "methods_agree_on_the_sign": "yes"}, "the polar phase's e33, in C/m²": {"r²SCAN+rVV10": -0.6, "r²SCAN": -0.67, "PBEsol": -0.61, "LDA": -0.54, "methods_agree_on_the_sign": "yes"}, "the polar phase's d33 with its plane clamped, in pm/V": {"r²SCAN+rVV10": -2.27, "r²SCAN": -2.39, "PBEsol": -2.34, "LDA": -2.22, "methods_agree_on_the_sign": "yes"}, "the tetragonal phase's static permittivity normal to the film, with its fourfold axis in the film's plane": {"r²SCAN+rVV10": -45.7, "r²SCAN": -58.0, "PBEsol": -51.0, "LDA": -34.3, "methods_agree_on_the_sign": "yes"}}, "r²SCAN+rVV10_structure_of_the_polar_phase": {"cell_A": [[10.789, 0.0, 0.0], [0.0, 10.379, 0.0], [-0.003, 0.049, 10.1]], "fractional_positions": {"Ce": "0.9902 0.9988 0.9953; 0.7593 0.4979 0.7468", "Zr": "0.9858 0.9922 0.5001; 0.0174 0.7550 0.7466; 0.0163 0.7558 0.2488; 0.9871 0.4916 0.0026; 0.9869 0.4927 0.4969; 0.0153 0.2606 0.7493; 0.0139 0.2598 0.2542; 0.7615 0.9924 0.7474; 0.7645 0.9919 0.2521; 0.7358 0.7608 0.0055; 0.7347 0.7593 0.4977; 0.7649 0.4929 0.2485; 0.7328 0.2578 0.9992; 0.7335 0.2529 0.4966; 0.4846 0.9935 0.0018; 0.4839 0.9910 0.5001; 0.5145 0.7592 0.7533; 0.5145 0.7564 0.2498; 0.4849 0.4932 0.0015; 0.4852 0.4902 0.5009; 0.5122 0.2534 0.7498; 0.5140 0.2567 0.2498; 0.2648 0.9909 0.7511; 0.2653 0.9928 0.2512; 0.2376 0.7540 0.9997; 0.2360 0.7562 0.4998; 0.2657 0.4917 0.7497; 0.2659 0.4929 0.2523; 0.2357 0.2605 0.0026; 0.2349 0.2551 0.5006", "O": "0.8578 0.8593 0.8730; 0.8904 0.8591 0.6251; 0.8608 0.8605 0.3767; 0.8835 0.8536 0.1294; 0.9373 0.5957 0.8268; 0.8266 0.5981 0.5623; 0.9349 0.5905 0.3184; 0.8172 0.5915 0.0702; 0.8674 0.3522 0.8790; 0.8911 0.3577 0.6211; 0.8594 0.3597 0.3752; 0.8899 0.3622 0.1283; 0.9249 0.0955 0.8090; 0.8145 0.0888 0.5665; 0.9321 0.0932 0.3222; 0.8134 0.0975 0.0784; 0.6094 0.8958 0.8761; 0.6375 0.8864 0.6253; 0.6098 0.8887 0.3762; 0.6379 0.8926 0.1271; 0.6782 0.6679 0.8313; 0.5757 0.6470 0.5830; 0.6830 0.6573 0.3235; 0.5687 0.6563 0.0767; 0.6043 0.3841 0.8778; 0.6325 0.3801 0.6198; 0.6099 0.3897 0.3729; 0.6394 0.3904 0.1246; 0.6799 0.1561 0.8238; 0.5675 0.1498 0.5759; 0.6794 0.1554 0.3236; 0.5654 0.1574 0.0745; 0.3629 0.8582 0.8756; 0.3894 0.8580 0.6250; 0.3599 0.8592 0.3752; 0.3912 0.8602 0.1257; 0.4334 0.5926 0.8262; 0.3210 0.5929 0.5742; 0.4330 0.5938 0.3265; 0.3207 0.5933 0.0768; 0.3589 0.3591 0.8750; 0.3880 0.3576 0.6251; 0.3606 0.3588 0.3756; 0.3890 0.3598 0.1256; 0.4276 0.0930 0.8256; 0.3177 0.0927 0.5765; 0.4311 0.0931 0.3254; 0.3160 0.0937 0.0757; 0.1182 0.8818 0.8696; 0.1405 0.8896 0.6228; 0.1096 0.8889 0.3747; 0.1455 0.8841 0.1278; 0.1850 0.6529 0.8241; 0.0717 0.6542 0.5743; 0.1825 0.6546 0.3260; 0.0693 0.6571 0.0732; 0.1129 0.3900 0.8762; 0.1400 0.3884 0.6261; 0.1120 0.3894 0.3765; 0.1406 0.3961 0.1267; 0.1742 0.1485 0.8328; 0.0682 0.1560 0.5739; 0.1816 0.1552 0.3263; 0.0704 0.1700 0.0803"}}, "notes_on_the_results": {"doubts": ["In every method the tetragonal cell has distorted with the cell's own period, and only 0% of the Hf and Zr that could have eight bonds keep them. That can halve its permittivity."]}, "run_times": ["one phase's search with PET-MAD, and its r²SCAN+rVV10 relaxations in our DFT code, 6 runs (96 atoms): 202 to 366 s each on 4 vCPUs (AMD EPYC).", "one phase's r²SCAN+rVV10 relaxations in our DFT code as a clamped film, with starts and steps from PET-MAD, 3 runs (96 atoms): 176 to 445 s each on 8 vCPUs (AMD EPYC, Intel Xeon).", "r²SCAN+rVV10 relaxations and responses to fields and strains, for 3 phases, in our DFT code (96 atoms): 5,099 s on 16 vCPUs (Intel Xeon).", "the phases relaxed again in r²SCAN, in our DFT code, with steps from PET-MAD (96 atoms): 136 s on 8 vCPUs (AMD EPYC).", "r²SCAN relaxations and responses to fields and strains, for 3 phases, in our DFT code (96 atoms): 3,350 s on 16 vCPUs (Intel Xeon).", "the phases relaxed again in PBEsol, in our DFT code, with steps from PET-MAD (96 atoms): 373 s on 8 vCPUs (Intel Xeon).", "PBEsol relaxations and responses to fields and strains, for 3 phases, in our DFT code (96 atoms): 3,333 s on 16 vCPUs (Intel Xeon).", "the phases relaxed again in LDA, in our DFT code, with steps from PET-MAD (96 atoms): 166 s on 8 vCPUs (AMD EPYC).", "LDA relaxations and responses to fields and strains, for 3 phases, in our DFT code (96 atoms): 1,335 s on 16 vCPUs (Intel Xeon).", "HSE06 single points in our DFT code, with a search for lower electronic states (96 atoms): 1,193 s on 16 vCPUs (AMD EPYC)."]}